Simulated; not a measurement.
{"subject": "a clean grain boundary", "material": "Zr (hcp)", "boundary": "(30-31)[1-210] symmetric tilt boundary", "method": "Plane-wave PAW DFT in our DFT code, at 0 K, without vibrations or spin–orbit coupling. The cell is a periodic bicrystal of 54 atoms, with two equivalent boundaries about 13 Å apart. r²SCAN relaxed its atoms (to 0.01 eV/Å, from a shaken start in place of the program's test for saddles) and its third vector, with the other two held at r²SCAN's bulk lattice. The boundary's energy is the bicrystal's excess over the perfect crystal, on the same k-points in the plane. The work of separation is the energy to part one boundary into two faces in the same repeat, so it has no plastic work and no larger reconstruction. The faces are as the cut leaves them, and may keep part of the boundary. r²SCAN relaxed the faces on a coarser mesh, and their energy is on the bicrystal's. The values in PBEsol and RPBE are single points on r²SCAN's structures, scaled evenly to each method's own bulk volume. The bicrystal's mesh has 72 k-points, a Gaussian smearing of 0.15 eV is extrapolated to none, and the smooth cutoff's middle is 450 eV in r²SCAN, 450 eV in PBEsol and 450 eV in RPBE. The search for lower electronic states was on for these energies.", "search": "Potentials only proposed the structures. 16,079 trials, many with annealing, varied the grains' slide and the boundary's number of atoms, in repeats of up to 2 coincidence cells. Most ran on the learned potential NEP89, and the learned potential PET-MAD ranked the best. The first two searches, which were independent, ended on the same energy. r²SCAN relaxed 3 candidates, and this is the lowest that ended soundly, or the simplest within 0.003 J/m² plus 0.7% of it. The cut is the weakest that the potential found among 34 flat and wavy ones, with the two weakest compared in r²SCAN.", "lab_check": "This sort missed its lab check, of clean boundaries in metals. The median of three of our higher-energy boundaries stood for a polycrystal. The energies were measured hot, and ours are at 0 K. Works of separation are unchecked.", "our_tests": "These are of samples from all our crystals. Of 62 boundaries searched again, about three times as long and from other seeds, 4 fell by 3 to 5% in energy and no other by over 1%. In 30, grains 1.7 times as thick changed the energy by 1.3% on average (at most 6.5%), and the excess volume by 0.03 Å (10% of its mean). Relaxing 13 again, with no symmetry and the program's own tolerances and test for saddles, left 12 within 0.5%, while one grain of the other transformed. On six, VASP's r²SCAN was within 3% of our DFT code's in the work of separation, and in the energy within 4%, or 0.003 J/m² for a twin of 0.02.", "doubts": ["In our r²SCAN single points the ω phase lies about 15 meV an atom below hcp, so an ω-like core would be favoured.", "Some of these results are doubtful; see the notes after them."], "geometry": {"relation": "The upper grain is the lower one turned by 180° about the boundary's normal.", "disorientation_deg": 21, "lower_grain's_directions": {"x": "[1-210]", "y": "[10-1-6]"}, "r²SCAN_lattice_constants_A": [3.245, 3.245, 5.154], "in_series": ["symmetric tilt about [1-210], at 159° (the tilt angle, which is 0° on (0001))", "twins by 180° about the boundary's normal"]}, "boundary_energy_J_m2": {"r²SCAN": 0.547, "PBEsol": 0.474, "RPBE": 0.504}, "work_of_separation_J_m2": {"r²SCAN": 3.12, "PBEsol": 3.31, "RPBE": 2.72}, "agreement": "The methods agree on the sign of the boundary's energy, and span 13% of r²SCAN's value. The methods agree on the sign of the work of separation, and span 19% of r²SCAN's value.", "r²SCAN_plain_faces": {"about": "r²SCAN relaxed the perfect crystal's slab, 14 Å thick or more and in its smallest repeat, at the flat cut on this plane that the potential found weakest. Where the grains' planes differ, it's the mean of their two slabs. The work to those faces is the work of that cleaving less the boundary's energy.", "work_of_cleaving_the_perfect_crystal_J_m2": 3.56, "work_of_separation_to_those_faces_J_m2": 3.01}, "r²SCAN_form": {"about": "A bond joins atoms within 3.9 Å. An atom is disturbed if its nearest shells, of twelve or more atoms, lie, as a root mean square, over a tenth of the shortest bond from their places in either grain. A hole's radius is the distance from its middle to the nearest nucleus. Counts are for one boundary.", "excess_volume_A3_per_A2": 0.06, "repeat_in_coincidence_cells": 1, "repeat's_area_A2": 51.0, "the_boundary's_plane_is": "no mirror or glide plane", "disturbed_atoms_per_nm2": 17.6, "net_bonds_missing_per_nm2": 3.9, "bonds_cut_in_separation_per_nm2": 33.3, "shortest_distances_A": {"bicrystal": {"Zr–Zr": 2.72}, "bulk": {"Zr–Zr": 3.19}}, "roomiest_hole's_radius_A": {"bicrystal": 2.28, "bulk": 2.27}}, "r²SCAN_sites": {"about": "The 12 most disturbed of the boundary's unlike sites, and then the bulk's.", "columns": ["element", "height_over_the_boundary_A", "in_each_repeat", "bonds", "shortest_bond_A", "mean_bond_A", "voronoi_volume_A3"], "rows": [["Zr", 0.0, 1, 14, 3.18, 3.38, 25.7], ["Zr", 1.36, 2, 11, 2.72, 3.15, 22.3], ["Zr", 0.0, 1, 12, 3.06, 3.18, 22.7], ["Zr", 0.0, 1, 12, 3.14, 3.27, 24.6], ["Zr", 1.45, 2, 11, 3.02, 3.23, 24.3], ["Zr", 1.54, 2, 11, 3.11, 3.26, 25.2], ["Zr", 3.05, 2, 12, 2.88, 3.25, 24.0], ["Zr", 3.95, 2, 12, 2.99, 3.2, 23.0], ["Zr", 2.85, 2, 12, 3.07, 3.22, 23.4], ["Zr", 2.64, 2, 12, 3.06, 3.19, 22.9], ["Zr", 4.11, 2, 12, 3.08, 3.21, 23.4], ["Zr", 4.38, 2, 12, 3.11, 3.22, 23.6], ["Zr", "bulk", null, 12, 3.19, 3.22, 23.5]]}, "r²SCAN_other_forms": [{"repeat_in_coincidence_cells": 1, "boundary_energy_J_m2": 0.556, "excess_volume_A3_per_A2": 0.08}, {"repeat_in_coincidence_cells": 1, "boundary_energy_J_m2": 0.593, "excess_volume_A3_per_A2": -0.27}], "r²SCAN_structure": {"about": "The relaxed bicrystal, in Cartesian Å. One boundary lies at z = 12.50, and the other at about 0.", "cell": [[3.245, 0.0, 0.0], [-1.623, 15.715, 0.0], [0.0, 0.0, 25.007]], "atoms": ["Zr 0.81 2.84 0.00", "Zr 2.43 5.53 0.00", "Zr -0.81 13.48 0.00", "Zr 2.54 0.43 1.36", "Zr -0.38 8.30 1.45", "Zr 1.10 11.03 1.54", "Zr 2.58 3.31 2.64", "Zr 1.00 5.94 2.85", "Zr 0.94 13.82 3.05", "Zr 0.95 0.90 3.95", "Zr 1.08 8.80 4.11", "Zr -0.60 11.47 4.38", "Zr 1.00 3.78 5.34", "Zr -0.58 6.45 5.62", "Zr -0.66 14.29 5.84", "Zr 2.58 1.42 6.67", "Zr -0.58 9.27 6.88", "Zr 1.00 11.93 7.16", "Zr 2.65 4.25 8.12", "Zr 1.08 6.92 8.39", "Zr 0.95 14.82 8.56", "Zr 0.94 1.89 9.45", "Zr 1.00 9.77 9.66", "Zr -0.66 12.41 9.87", "Zr 1.10 4.68 10.97", "Zr -0.38 7.41 11.06", "Zr -0.70 15.29 11.15", "Zr 0.81 12.87 12.50", "Zr -0.81 10.18 12.50", "Zr 2.43 2.23 12.50", "Zr -0.92 15.29 13.86", "Zr 2.01 7.41 13.95", "Zr 0.52 4.68 14.04", "Zr -0.96 12.41 15.14", "Zr 0.63 9.77 15.35", "Zr 0.68 1.89 15.56", "Zr 0.67 14.82 16.45", "Zr 0.54 6.92 16.62", "Zr 2.22 4.25 16.88", "Zr 0.62 11.93 17.84", "Zr 2.21 9.27 18.12", "Zr 2.28 1.42 18.34", "Zr -0.96 14.29 19.17", "Zr 2.21 6.45 19.39", "Zr 0.62 3.78 19.67", "Zr -1.03 11.47 20.63", "Zr 0.54 8.80 20.89", "Zr 0.67 0.90 21.06", "Zr 0.68 13.82 21.95", "Zr 0.63 5.94 22.16", "Zr 2.29 3.31 22.37", "Zr 0.52 11.03 23.47", "Zr 2.01 8.30 23.56", "Zr 2.32 0.43 23.65"]}, "notes_on_the_results": {"doubts": ["Few or none of the search's random starts led straight to this form, so a lower one may well exist.", "With all its atoms free, the cleaved cell's thin grains or its second boundary changed, and r²SCAN's work of separation was 2.46 J/m². So the half of it around that boundary was held, which can leave the work a few per cent high.", "On the final mesh the cleaved cell has a force of 0.3 eV/Å left, counting its held atoms.", "The grains are distorted even in their middles (an atom's neighbours lie up to 0.21 Å from their places), so the two boundaries interact. ", "Its other forms may differ from it only in their grains' thickness.", "In r²SCAN and RPBE the cleaved cell is spin-polarised."]}, "run_times": ["search for the boundary's low forms, on the learned potential NEP89 (in LAMMPS) and the learned potential PET-MAD, 4 runs: 747 to 1,009 s each on 16 vCPUs (AMD EPYC, Intel Xeon).", "r²SCAN relaxation of the bulk, in our DFT code (2 atoms): 30 s on 16 vCPUs (AMD EPYC).", "r²SCAN relaxation of one form of the boundary, with single points of it and of the perfect crystal, in our DFT code, 3 runs (54 to 60 atoms): 282 to 742 s each on 16 vCPUs (AMD EPYC, Intel Xeon).", "r²SCAN single points of the bicrystal and the perfect crystal, in our DFT code (54 atoms): 1,640 s on 16 vCPUs (Intel Xeon).", "search for the weakest cut, on the learned potential PET-MAD, 2 runs (54 atoms): 41 to 58 s each on 16 vCPUs (Intel Xeon).", "r²SCAN relaxation and single point of the cleaved cell, in our DFT code, 3 runs (54 atoms): 12,819 to 20,475 s each on 16 vCPUs (Intel Xeon).", "PBEsol relaxation of the bulk, in our DFT code (2 atoms): 18 s on 16 vCPUs (AMD EPYC).", "PBEsol single points of the bicrystal and the perfect crystal, in our DFT code (54 atoms): 32 s on one H100.", "PBEsol single point of the cleaved cell, in our DFT code (54 atoms): 65 s on one H100.", "RPBE relaxation of the bulk, in our DFT code (2 atoms): 19 s on 16 vCPUs (AMD EPYC).", "RPBE single points of the bicrystal and the perfect crystal, in our DFT code (54 atoms): 33 s on one H100.", "RPBE single point of the cleaved cell, in our DFT code (54 atoms): 97 s on one H100.", "r²SCAN single points of the bicrystal and the perfect crystal, in our DFT code, 2 runs (54 to 60 atoms): 58 to 65 s each on one H100.", "search for the perfect crystal's weakest flat cut, on the learned potential PET-MAD (32 atoms): 22 s on 8 vCPUs (AMD EPYC).", "r²SCAN relaxation and single point of the cleaved cell, in our DFT code (32 atoms): 143 s on one H100."]}